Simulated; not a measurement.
{"formula": "La3Se2S", "space_group": "I4/mmm", "property": "orbital make-up of the electronic states", "method": {"name": "r²SCAN+rVV10, with Löwdin's projections of the states", "program": "our DFT code", "known_error": "In our tests on 61 crystals, our DFT code and VASP agreed within 0.05 eV on a centre and 1 point on a share nine times in ten, but another choice of orbitals often changes a share by 10 to 60% of itself, and typically moves a centre by 0.1 eV, or by 0.3 for an early metal's d and 0.7 for a metal's p."}, "notes": ["Our DFT code projects the states on free atoms' orbitals, made orthogonal by Löwdin's method, and our own script averages over energy, so counts and shares are approximate.", "A shell's centre is the mean energy of the middle 80% of its filled states, over all its element's atoms, and its marks are the means around their 10% and 90% points. Its count includes its share of the bonds, so a formally empty shell has one too.", "Energies are from the Fermi level, and states are counted down to −12 eV, or −17 for La 5d, Se 4p and S 3p. A shell may have gaps between its marks, so its centre is a mean and needn't be a level. Weight in a distant band can pull a mark far out, and the centre too.", "Densities of states are of both spins, and are converged to about 5%, except beside narrow peaks and in dips. Those at the Fermi level are averaged over about 0.1 eV, so beside a steep edge they take in its tail.", "The rest of the states lies in shells that aren't named, such as most elements' outer s, or in no orbital, as between the atoms. Most metals' empty p shells aren't projected on, so their neighbours' counts and shares take in part of that weight.", "The d shell of La is wide enough to take in part of the neighbours' states, so its weight in the filled states and at the Fermi level can be too high.", "The f shell of La is empty in the free atom, so its count is mixed in from other states, and its weight in the filled states and at the Fermi level depends much on the projection.", "These states are calculated without spin–orbit coupling, which would split Se 4p."], "caution": "The crystal's structure or ground state is in some doubt; see the notes after the results.", "structure": {"cell": {"a": 4.252, "c": 18.021}, "sites": [["La", "2a", 0, 0, 0], ["La", "4e", 0, 0, 0.3383], ["Se", "4e", 0, 0, 0.1683], ["S", "2b", 0, 0, 0.5]], "relaxed_in": "r²SCAN+rVV10", "starting_structure": "a calculated one from the Alexandria database"}, "values": {"filled_shells": {"La 5d": {"electrons_per_atom": 2.1, "centre_eV": null, "lower_mark_eV": null, "upper_mark_eV": -0.3}, "La 4f": {"electrons_per_atom": 0.2, "centre_eV": -2.3, "lower_mark_eV": -4.8, "upper_mark_eV": -0.1}, "Se 4p": {"electrons_per_atom": 4.4, "centre_eV": -4.47, "lower_mark_eV": -5.4, "upper_mark_eV": -3.8}, "S 3p": {"electrons_per_atom": 4.5, "centre_eV": -4.65, "lower_mark_eV": -5.4, "upper_mark_eV": -4.0}}, "states_at_the_fermi_level_per_eV_per_atom": 0.61, "mean_states_per_eV_per_atom_in_ranges_from_the_fermi_level": {"−1.5 to 0 eV": 0.32, "−0.3 to 0 eV": 0.51, "0 to 0.3 eV": 0.63, "0 to 1.5 eV": 1.16}, "shares_at_the_fermi_level_percent": {"La 5d": 71, "La 4f": 18, "Se 4p": 4, "S 3p": 2, "the rest": 6}, "states_at_the_fermi_level_per_eV_per_atom_of_its_element": {"La 5d": 0.86, "La 4f": 0.22, "Se 4p": 0.066, "S 3p": 0.065}}, "ground_state": {"method": "r²SCAN+rVV10", "program": "our DFT code", "energy_above_hull_meV_per_atom": 12, "magnetic_order": "none"}, "notes_on_the_results": {"notes": ["Part of La 5d lies far down, among the s bands, which pull its lower mark down to −9.4 eV, and can pull its centre too, which comes out at −3.34 eV, so neither is given as a value.", "Within 1.5 eV of the Fermi level the density of states, per eV and atom and averaged over about 0.1 eV, is highest (4.78) at the upper end of that range. Within 1.5 eV of the Fermi level it is lowest (0.12) at the lower end of that range.", "The remaining notes are on the crystal's structure and ground state.", "Another structure of this formula, one from OQMD in space group P-3m1, lies 9 meV per atom below the crystal."]}, "run_times": {"this_property": ["Our DFT code, r²SCAN+rVV10 single point with density of states (6 atoms, 9×9×9 k-mesh, 16×16×16 k-mesh for the density of states): 18 s on 16 vCPUs (AMD EPYC)."]}}